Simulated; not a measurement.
{"formula": "C18H14N2", "space_group": "C2/c", "property": "orbital make-up of the electronic states", "method": {"name": "r²SCAN+rVV10, with Löwdin's projections of the states", "program": "our DFT code", "known_error": "In our tests on 61 crystals, our DFT code and VASP agreed within 0.05 eV on a centre and 1 point on a share nine times in ten, but another choice of orbitals often changes a share by 10 to 60% of itself, and typically moves a centre by 0.1 eV, or by 0.3 for an early metal's d and 0.7 for a metal's p."}, "notes": ["Our DFT code projects the states on free atoms' orbitals, made orthogonal by Löwdin's method, and our own script averages over energy, so counts and shares are approximate.", "A shell's centre is the mean energy of the middle 80% of its filled states, over all its element's atoms, and its marks are the means around their 10% and 90% points. Its count includes its share of the bonds, so a formally empty shell has one too.", "What a shell has below the lowest energy that is counted, as in the 2s bands of N, O and F, is left out, so its count can be short.", "Energies are from the valence-band top, and states are counted down to −12 eV. A shell may have gaps between its marks, so its centre is a mean and needn't be a level. Weight in a distant band can pull a mark far out, and the centre too.", "The shares of the highest filled and the lowest empty state are means over any states that are degenerate with them. Those within 0.3 eV can differ, since a flatter band nearby can outweigh that state.", "The rest of the states lies in shells that aren't named, such as most elements' outer s, or in no orbital, as between the atoms."], "caution": "The crystal's structure or ground state is in some doubt; see the notes after the results.", "structure": {"cell": {"a": 26.872, "b": 6.681, "c": 7.18, "beta": 89.63}, "sites": [["C", "8f", 0.013, 0.2023, 0.0212], ["C", "8f", 0.0357, 0.1489, 0.5491], ["C", "8f", 0.0468, 0.0626, 0.0688], ["C", "8f", 0.1141, 0.2669, 0.6472], ["C", "8f", 0.1309, 0.3789, 0.7996], ["C", "8f", 0.1483, 0.1469, 0.5488], ["C", "8f", 0.18, 0.3654, 0.857], ["C", "8f", 0.1975, 0.1383, 0.6049], ["C", "8f", 0.2137, 0.2456, 0.7593], ["H", "8f", 0.021, 0.3604, 0.0393], ["H", "8f", 0.0822, 0.1074, 0.1267], ["H", "8f", 0.1044, 0.4733, 0.8724], ["H", "8f", 0.1365, 0.0663, 0.4254], ["H", "8f", 0.1918, 0.4515, 0.977], ["H", "8f", 0.2236, 0.0488, 0.525], ["H", "8f", 0.2524, 0.2385, 0.8003], ["N", "8f", 0.0652, 0.2962, 0.5928]], "relaxed_in": "r²SCAN+rVV10", "starting_structure": "a measured one from the Crystallography Open Database"}, "values": {"filled_shells": {"C 2p": {"electrons_per_atom": 2.8, "centre_eV": -4.81, "lower_mark_eV": -9.4, "upper_mark_eV": -1.1}, "H 1s": {"electrons_per_atom": 0.7, "centre_eV": -5.82, "lower_mark_eV": -9.8, "upper_mark_eV": -3.2}, "N 2p": {"electrons_per_atom": 3.5, "centre_eV": -3.5, "lower_mark_eV": -8.9, "upper_mark_eV": -0.3}}, "shares_within_0.3_eV_of_the_valence_band_top_percent": {"C 2p": 68, "N 2p": 28, "the rest": 4}, "shares_within_0.3_eV_of_the_conduction_band_bottom_percent": {"C 2p": 58, "N 2p": 39, "the rest": 2}, "shares_of_the_highest_filled_state_percent": {"C 2p": 69, "N 2p": 27, "the rest": 4}, "shares_of_the_lowest_empty_state_percent": {"C 2p": 59, "N 2p": 38, "the rest": 3}}, "ground_state": {"method": "r²SCAN+rVV10", "program": "our DFT code", "energy_above_hull_meV_per_atom": 217, "magnetic_order": "none"}, "notes_on_the_results": {"notes": ["The remaining notes are on the crystal's structure and ground state.", "Its volume ends 7% smaller than in the measured structure from which it began. The calculation leaves out thermal and zero-point expansion.", "In our tests on crystals of molecules, so narrow a gap in r²SCAN+rVV10 was typically 25 to 40% narrower than HSE06's, which may itself be too narrow."]}, "run_times": {"this_property": ["Our DFT code, r²SCAN+rVV10 single point with density of states (68 atoms, 4×4×4 k-mesh, 648-point k-mesh for the density of states): 7.7 min on 16 vCPUs (Intel Xeon)."]}}